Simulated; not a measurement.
{"formula": "Sn3P4", "space_group": "C2/m", "property": "band gap", "method": {"name": "HSE06, without phonons or spin–orbit coupling, but for the values that name the coupling", "program": "dft", "known_error": "In our tests HSE06 closed several narrow gaps, of up to 0.3 eV, and an optical one of 0.75 eV. A zero can also be false where the real crystal has a lower symmetry."}, "values": {"band_gap_eV": 0.0, "band_gap_with_spin_orbit_eV": 0.0}, "structure": {"cell": {"a": 14.151, "b": 3.876, "c": 6.568, "beta": 116.66}, "sites": [["Sn", "2a", 0, 0, 0], ["Sn", "4i", 0.311, 0, 0.2712], ["P", "4i", 0.0676, 0, 0.4689], ["P", "4i", 0.3528, 0, 0.9272]], "relaxed_in": "r²SCAN", "starting_structure": "a calculated one from the Open Quantum Materials Database"}, "ground_state": {"method": "r²SCAN", "program": "dft", "energy_above_hull_meV_per_atom": 88, "band_gap_eV": 0.0, "band_gap_with_spin_orbit_eV": 0.0, "magnetic_order": "none"}, "notes_on_the_results": {"notes": ["When HSE06 is made self-consistent with spin–orbit coupling, there is still no gap.", "The remaining notes are on the crystal's structure and ground state.", "Another structure of this formula, one built by analogy with a form of Sn₃As₄, in space group P-43m, lies 7 meV per atom below the crystal."]}, "run_times": {"this_property": ["HSE06 single point with band energies (7 atoms, 108 k-points, bands at 9 k-points): 29 s on 16 vCPUs (Intel Xeon).", "r²SCAN+SOC single point with band energies (7 atoms, 200 k-points, with a search for the band edges over many further k-points): 22 s on 16 vCPUs (Intel Xeon).", "HSE06+SOC single point with band energies (7 atoms, 108 k-points, bands at 3 k-points): 3.0 min on 16 vCPUs (Intel Xeon).", "Together these used 61 vCPU-minutes."]}}